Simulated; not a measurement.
{"formula": "AuInS", "space_group": "P2_1/c", "property": "point defect", "of": {"defect": "Cl on S's site"}, "method": {"name": "HSE06 supercell at one k-point, with the atoms held where r²SCAN left them after a search in PBEsol, and corrected for its size", "program": "VASP 6.6.1, with our DFT code for the band gap and the permittivities, and pydefect 0.10.1 for the correction"}, "notes": ["Charges from +1 to −1 were calculated, in a supercell of 48 atoms whose images lie 9.9 Å apart. There, at one mean-value k-point, away from Γ, VASP relaxed eleven defect structures with PBEsol, and then, with r²SCAN, the best at each charge that the defect held. A relaxation stops, often at its first step in the second functional, once it is predicted to gain under 4 meV more in the first or 8 meV in the second, and that gain is counted. One that runs out of steps may have up to 50 meV left. The size correction (after Kumagai and Oba) uses a static permittivity of 12 to 25 by axis.", "VASP then ran HSE06 on three of the defect's structures and on the perfect cell, with the atoms held. Those are the states that were stable in r²SCAN or might become so, and the hybrid hasn't tested any other charge. The valence-band top is the perfect cell's highest level, moved by r²SCAN's step from its k-point to the true top, and the gap of 1.4 eV is HSE06's by our DFT code. These values leave out spin–orbit coupling, which hardly changes the ground state's gap.", "Only the nearest neighbours are listed, so longer bonds may be left out.", "A shallow level's depth isn't the hybrid's own, since the model takes its mass and permittivity from the study in r²SCAN.", "The remaining notes are on the crystal's structure and ground state.", "The gap in r²SCAN is typically 20 to 30% too narrow, by our tests."], "caution": "Some of these results are doubtful; see the notes after them.", "structure": {"cell": {"a": 6.608, "b": 6.419, "c": 7.206, "beta": 114.58}, "sites": [["Au", "4e", 0.2342, 0.2417, 0.2561], ["In", "4e", 0.3674, 0.6139, 0.1963], ["S", "4e", 0.1397, 0.6263, 0.8017]], "relaxed_in": "r²SCAN", "starting_structure": "a calculated one from the Alexandria database"}, "values": {"host_band_gap_eV": 1.39, "stable_charges": [1, 0], "further_charges_may_be_stable": true, "transition_levels": [{"charges": "+1/0", "above_valence_band_eV": 1.37, "below_conduction_band_eV": 0.02, "kind": "shallow donor"}]}, "ground_state": {"method": "r²SCAN", "program": "our DFT code", "energy_above_hull_meV_per_atom": 42, "magnetic_order": "none"}, "notes_on_the_results": {"notes": ["As the Fermi level rises through the gap, the defect's charge goes from +1 to 0. (+1/0) is shallow: no deeper state of its electron was found, and a hydrogen-like model with a calculated band mass of 0.41 free-electron masses binds it by roughly 0.018 eV. No negative state was found to be stable in the gap (though the crossing (+1/−1) lies only 0.09 eV inside the conduction band).", "Counting from the valence-band top, the study from r²SCAN's energies, in the same gap, has (+1/0) shallow, about 0.018 eV from the conduction-band bottom by a hydrogen-like model.", "At a charge of +1, it has 2 Au at 2.61 to 2.69 Å and 2 In at 2.67 to 2.84 Å, where S had 2 Au at 2.49 Å and 2 In at 2.56 to 2.61 Å.", "In HSE06 some of the charge is in a band at a charge of 0, so that state is left out.", "At a charge of −1 the extra electrons spread widely from each of the search's usual starting structures that settled in PBEsol, whose conduction band lies too low. So four distorted starting structures were relaxed again at a k-point where that band lies 0.08 eV higher. The lowest structure that kept those electrons localised gave no such state back at the usual k-point, with its atoms held. A DX centre isn't ruled out.", "These further numbers aren't settled. A state at a charge of 0 isn't counted, since some of the charge is in a band. If it is counted, then by HSE06's own states, at +1, 0 and −1, (+1/0) lies 0.12 eV inside the conduction band. The energy of so spread an electron depends on the cell. At its one k-point, the perfect crystal's lowest empty level lies 0.45 eV above the conduction-band bottom, and the electron gains up to 0.12 eV by exchange with itself."], "on_the_method": {"known_error": "Twenty donors' levels were 0.13 eV from measured ones on average, but the eight deeper than 0.1 eV were 0.3 off and the worst 1.2."}}, "run_times": {"this_property": ["Our DFT code, r²SCAN single point (12 atoms, 36 k-points): 12 s on 4 vCPUs (Intel Xeon).", "Our DFT code, HSE06 single point with band energies (12 atoms, 64 k-points, bands at 7 k-points): 3.3 min on 16 vCPUs (AMD EPYC).", "Our DFT code, r²SCAN single point with band energies (12 atoms, 80 k-points, bands at 4 k-points): 20 s on 4 vCPUs (Intel Xeon).", "Our DFT code, r²SCAN DFPT Γ-point phonons, permittivity and Born charges with their ground state (12 atoms, 90 k-points, 7×7×7 k-mesh for the density and further k-points of its own for the field's response): 2.1 min on 16 vCPUs (AMD EPYC).", "pydefect, finite-size charge corrections, 13 runs: 1 to 3 s each on 4 vCPUs, summing to 26 s.", "Its runs, timed or not, include those on the perfect crystal, and the semilocal search for the defect's structures."]}}